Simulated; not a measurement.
{"material": "amorphous SiO₂/largely crystalline HfO₂ with an oxide layer of 75% Lu and 25% Ge", "family": "dipole layers between amorphous silica and largely crystalline hafnia", "design": {"dopant": "Ge", "codopant": "Lu", "share": 75}, "added_cations_1e14_per_cm2": {"Ge": 1.81, "Lu": 5.44}, "method": "Learned potentials made this structure. NEP89 quenched the two films, and PET-MAD relaxed them, and then, with every mass set to 25 u, melted the middle of the stack at 5000 K, held it at 3200 K for 4.5 ps, cooled it to 1400 K in 9 ps and then to 100 K, and relaxed it. r²SCAN at 500 eV (PAW, Γ point, dipole correction) then relaxed it for up to 12 steps, towards 0.12 eV/Å. Atoms tagged 0 stayed where the potentials put them, and those tagged 2 moved as one body. The undoped stacks' and crystalline oxides' values were calculated beforehand in the DFT code, with the same PAW files. A threshold shift is the vacuum step of a blank, which is the same stack with a layer of HfO₂, less this stack's.", "check_against_measurements": "This method missed its check: for six elements, differences between mean shifts were 0.32 V off, where 0.25 was allowed and predicting no change gives 0.44. That supports a large change's direction, and not its size. The other quantities are unchecked. No measured shift was compared for Ge. No measured shift was compared for Lu.", "limits": "There is no silicon channel, gate metal or fixed charge, and the layer was put at the interface by hand. The potentials have no explicit long-range electrostatics. PET-MAD's energies favour large dipoles more than r²SCAN's do, so it probably exaggerates differences between layers. The slab's free faces can set its gap. The melt's height is fixed by an assumed volume for each oxide, which the added thickness mostly repeats.", "note": "This is one small glass. Its step scatters from glass to glass by 0.6 to 1.2 V, depending on the layer, so only the mean of many is a prediction. A state's shares are as the DFT code divides it among the atoms, and another division would give other shares.", "zero_of_the_shifts": "The blank only adds HfO₂ to HfO₂, which should shift nothing, yet its vacuum step lies 0.26 ± 0.05 V from that of the stack with no layer, for an unknown cause. So the zero of these shifts is unsure by about that much, and those from the blank were mostly more negative than the measured ones. This layer's mean shift is negative from the blank and positive from the stack with no layer, so the calculation doesn't show which way it moves a threshold.", "threshold_shift_of_all_cells_V": {"mean": -0.256, "standard_error": 0.082, "cells": 127, "mean_from_the_stack_with_no_layer": 0.015}, "r2SCAN": {"vacuum_step_hafnia_less_silica_eV": -1.355, "slab_gap_eV": 3.212, "highest_filled_state_shares": {"O": 0.92, "Si": 0.01, "Hf": 0.01, "Lu": 0.05, "Ge": 0.01}, "lowest_empty_state_shares": {"O": 0.43, "Si": 0.0, "Hf": 0.57, "Lu": 0.0, "Ge": 0.0}, "threshold_shift_V": 0.901, "largest_force_left_eV_per_angstrom": 0.106, "dopants": {"Ge": {"effective_coordination_number": 4.84, "oxygen_bond_angstrom": 1.809, "share_of_its_oxygens_on_Si": 0.22, "share_of_its_oxygens_on_Hf": 0.44}, "Lu": {"effective_coordination_number": 5.55, "oxygen_bond_angstrom": 2.226, "share_of_its_oxygens_on_Si": 0.53, "share_of_its_oxygens_on_Hf": 0.56}}, "Si_O_Si_bridges": 41, "oxygens_on_one_Si": 15, "O_O_bonds": 0}, "structure_from_the_learned_potentials": {"cell_angstrom": [10.5, 10.5, 29.0], "elements": "O O Si Si Si O O O Si O O Si O O Si O Si O Si Si O O O O O Si O Si O O O O Si O Si Si O O Si O O O O Si O O O O O O Si O O Si O O O O O O Si O Si O Si Si O O O Si Si O O O O O O O Hf O O Hf O Hf O Hf Hf O Hf O Hf Hf O O Hf O O O Hf O O O O O O Hf O O Hf O O Hf O O Hf O Hf O Hf O Hf Hf Hf O Hf O Hf O O O Hf O O O O O O O O O Hf O O Hf O O Lu Lu O Lu Lu O O O Ge O O Lu Ge O O O O Lu O", "tags": "111000111001100110111010000111100000001000100111101011110011111010111000221111211121221112211211222122211221112111112111122122111212121122111112111111111111111111111", "positions_angstrom": [[5.189, 8.712, 10.815], [0.761, 1.802, 12.494], [1.38, 5.551, 11.137], [5.177, 0.056, 6.853], [10.236, 8.836, 7.239], [8.065, 0.122, 8.552], [3.078, 1.75, 10.407], [1.108, 3.937, 11.035], [6.21, 0.643, 13.53], [1.141, 4.42, 7.633], [4.697, 5.555, 5.673], [1.672, 3.135, 12.325], [8.241, 5.206, 16.68], [2.021, 5.082, 5.268], [1.091, 3.98, 6.066], [2.865, 5.739, 11.736], [6.983, 5.61, 13.518], [6.965, 6.523, 6.816], [9.0, 9.963, 9.691], [4.887, 4.611, 9.522], [1.221, 6.178, 9.63], [5.476, 10.496, 8.416], [8.052, 6.518, 9.313], [4.266, 1.364, 6.454], [8.49, 2.088, 6.824], [3.159, 6.142, 5.798], [2.283, 10.496, 5.483], [4.917, 10.014, 9.862], [0.29, 6.152, 12.188], [9.241, 0.904, 10.678], [5.716, 5.757, 10.314], [9.384, 10.019, 6.443], [2.674, 8.983, 5.996], [4.204, 9.258, 6.574], [2.622, 1.268, 6.466], [8.585, 3.684, 6.48], [8.774, 4.814, 7.66], [2.877, 6.382, 7.386], [2.361, 0.576, 9.575], [6.706, 0.15, 6.247], [2.934, 7.616, 5.114], [1.292, 8.655, 6.828], [10.198, 9.848, 12.598], [8.154, 0.487, 6.974], [1.854, 2.555, 5.888], [8.25, 8.998, 10.672], [3.294, 4.692, 9.252], [2.233, 10.302, 18.859], [5.201, 3.267, 10.464], [9.471, 7.399, 7.046], [4.361, 2.122, 11.377], [7.084, 4.106, 5.889], [7.071, 6.775, 14.628], [8.364, 3.983, 15.573], [5.412, 0.831, 10.703], [7.535, 6.363, 12.096], [10.009, 3.853, 5.633], [5.543, 4.683, 8.036], [1.074, 0.204, 10.429], [7.818, 4.141, 10.756], [7.345, 5.676, 10.548], [3.322, 3.045, 12.391], [0.097, 0.552, 11.676], [2.164, 1.002, 8.026], [4.882, 8.749, 12.439], [2.068, 5.464, 8.449], [0.788, 4.228, 17.882], [3.334, 9.802, 9.602], [7.692, 1.316, 13.254], [8.352, 6.4, 7.679], [6.032, 5.204, 6.563], [10.206, 9.215, 8.82], [9.447, 3.503, 22.241], [1.941, 10.364, 21.622], [5.333, 1.463, 17.656], [9.462, 8.076, 16.713], [7.624, 10.233, 17.268], [2.322, 5.266, 19.938], [3.384, 8.764, 22.071], [3.925, 3.509, 18.248], [6.617, 4.06, 19.326], [5.598, 10.031, 16.942], [10.025, 8.847, 23.886], [5.952, 3.898, 21.154], [1.972, 1.769, 23.547], [3.152, 1.727, 21.884], [3.614, 5.33, 13.508], [5.02, 5.817, 21.048], [3.417, 5.317, 17.517], [4.201, 3.546, 22.037], [8.758, 1.584, 22.036], [0.663, 0.44, 20.037], [10.262, 10.348, 18.381], [6.882, 4.92, 22.781], [5.992, 0.072, 20.92], [2.045, 2.034, 20.014], [9.838, 7.197, 22.0], [7.284, 7.91, 23.812], [6.009, 6.784, 22.86], [2.293, 6.81, 14.146], [9.952, 10.339, 21.746], [1.576, 3.719, 21.747], [2.052, 8.815, 23.701], [6.928, 2.136, 21.346], [8.408, 9.502, 14.634], [0.698, 7.09, 23.461], [1.795, 6.979, 21.762], [9.946, 2.03, 20.276], [5.745, 7.565, 19.732], [1.975, 1.815, 16.988], [1.964, 5.194, 23.77], [3.466, 1.476, 18.464], [10.357, 7.727, 19.196], [1.342, 8.855, 15.573], [6.497, 6.659, 16.564], [3.055, 4.765, 15.648], [8.791, 5.407, 22.002], [5.432, 4.979, 16.559], [5.967, 3.373, 17.622], [5.556, 4.877, 13.358], [1.728, 7.191, 19.617], [3.095, 5.34, 22.062], [0.584, 3.552, 23.441], [3.519, 10.175, 16.599], [8.454, 8.707, 22.407], [9.967, 1.587, 23.729], [1.436, 10.378, 16.942], [9.702, 5.052, 20.209], [9.61, 2.95, 15.54], [7.451, 0.0, 22.405], [0.66, 3.795, 19.824], [9.988, 5.378, 23.782], [5.279, 8.211, 16.092], [5.468, 8.555, 21.624], [7.406, 6.941, 21.307], [1.936, 6.722, 17.691], [4.013, 6.93, 23.122], [4.379, 0.188, 22.309], [6.013, 0.501, 15.122], [5.483, 9.539, 19.075], [8.71, 8.992, 18.477], [4.586, 1.502, 20.236], [4.785, 6.628, 18.273], [0.759, 10.437, 23.335], [0.189, 5.483, 15.42], [7.29, 7.42, 18.307], [10.163, 6.159, 17.393], [3.36, 8.591, 14.838], [10.319, 0.246, 15.74], [7.345, 2.2, 11.271], [1.18, 3.506, 15.779], [6.283, 9.588, 12.913], [4.647, 7.354, 13.239], [7.816, 9.368, 20.265], [0.62, 6.316, 13.936], [3.739, 9.707, 13.074], [8.042, 4.462, 14.042], [8.417, 8.55, 12.708], [9.999, 8.974, 15.241], [1.554, 4.09, 13.646], [7.241, 2.889, 16.129], [9.965, 7.633, 14.032], [3.384, 8.164, 20.176], [8.342, 0.995, 15.471], [5.349, 1.825, 12.759]]}, "structure_after_r2SCAN": {"cell_angstrom": [10.5, 10.5, 29.0], "elements": "O O Si Si Si O O O Si O O Si O O Si O Si O Si Si O O O O O Si O Si O O O O Si O Si Si O O Si O O O O Si O O O O O O Si O O Si O O O O O O Si O Si O Si Si O O O Si Si O O O O O O O Hf O O Hf O Hf O Hf Hf O Hf O Hf Hf O O Hf O O O Hf O O O O O O Hf O O Hf O O Hf O O Hf O Hf O Hf O Hf Hf Hf O Hf O Hf O O O Hf O O O O O O O O O Hf O O Hf O O Lu Lu O Lu Lu O O O Ge O O Lu Ge O O O O Lu O", "tags": "111000111001100110111010000111100000001000100111101011110011111010111000221111211121221112211211222122211221112111112111122122111212121122111112111111111111111111111", "positions_angstrom": [[5.324, 8.913, 10.858], [0.777, 2.191, 12.349], [1.357, 5.957, 11.076], [5.177, 0.056, 6.853], [10.236, 8.836, 7.239], [8.065, 0.122, 8.552], [3.135, 1.876, 10.25], [1.021, 4.361, 11.055], [6.269, 1.144, 13.398], [1.141, 4.42, 7.633], [4.697, 5.555, 5.673], [1.711, 3.519, 12.251], [8.392, 6.106, 16.54], [2.021, 5.082, 5.268], [1.091, 3.98, 6.066], [2.846, 6.162, 11.662], [6.966, 6.074, 13.44], [6.965, 6.523, 6.816], [9.071, 10.051, 9.694], [4.88, 4.748, 9.499], [1.226, 6.37, 9.499], [5.476, 10.496, 8.416], [8.046, 6.684, 9.262], [4.266, 1.364, 6.454], [8.49, 2.088, 6.824], [3.159, 6.142, 5.798], [2.283, 10.496, 5.483], [4.943, 10.156, 9.879], [0.283, 6.669, 12.079], [9.34, 1.057, 10.573], [5.672, 5.951, 10.238], [9.384, 10.019, 6.443], [2.674, 8.983, 5.996], [4.204, 9.258, 6.574], [2.622, 1.268, 6.466], [8.585, 3.684, 6.48], [8.774, 4.814, 7.66], [2.877, 6.382, 7.386], [2.39, 0.636, 9.587], [6.706, 0.15, 6.247], [2.934, 7.616, 5.114], [1.292, 8.655, 6.828], [10.246, 10.329, 12.789], [8.154, 0.487, 6.974], [1.854, 2.555, 5.888], [8.381, 9.172, 10.787], [3.28, 4.755, 9.295], [2.288, 11.098, 18.662], [5.275, 3.41, 10.364], [9.471, 7.399, 7.046], [4.347, 2.331, 11.267], [7.084, 4.106, 5.889], [7.105, 7.397, 14.392], [8.497, 4.779, 15.563], [5.444, 1.008, 10.647], [7.476, 6.692, 11.972], [10.009, 3.853, 5.633], [5.543, 4.683, 8.036], [1.136, 0.281, 10.515], [7.821, 4.403, 10.691], [7.301, 5.914, 10.499], [3.305, 3.343, 12.109], [0.152, 0.866, 11.662], [2.164, 1.002, 8.026], [4.902, 9.16, 12.419], [2.068, 5.464, 8.449], [1.131, 5.229, 17.702], [3.364, 9.865, 9.67], [7.703, 1.832, 12.98], [8.352, 6.4, 7.679], [6.032, 5.204, 6.563], [10.206, 9.215, 8.82], [9.658, 4.535, 21.997], [2.152, 11.396, 21.378], [5.33, 2.294, 17.338], [9.822, 9.116, 16.525], [7.715, 11.177, 17.091], [2.538, 6.319, 19.672], [3.594, 9.796, 21.827], [3.963, 4.338, 18.057], [6.71, 5.006, 19.074], [5.678, 10.836, 16.758], [10.236, 9.879, 23.642], [6.16, 4.906, 20.933], [2.182, 2.801, 23.303], [3.363, 2.759, 21.64], [3.628, 5.955, 13.467], [5.23, 6.84, 20.828], [3.459, 6.181, 17.406], [4.412, 4.578, 21.793], [8.969, 2.616, 21.792], [0.777, 1.407, 19.789], [10.331, 11.439, 18.12], [7.093, 5.952, 22.538], [6.207, 1.072, 20.678], [2.193, 2.968, 19.784], [10.049, 8.229, 21.756], [7.495, 8.942, 23.568], [6.22, 7.816, 22.616], [2.283, 7.517, 13.931], [10.163, 11.371, 21.502], [1.787, 4.751, 21.504], [2.263, 9.847, 23.457], [7.138, 3.169, 21.121], [8.388, 10.216, 14.556], [0.909, 8.122, 23.217], [2.006, 8.011, 21.518], [10.116, 3.056, 20.038], [5.876, 8.527, 19.501], [2.075, 2.561, 16.806], [2.175, 6.226, 23.526], [3.548, 2.27, 18.246], [10.589, 8.847, 19.035], [1.443, 9.768, 15.166], [6.601, 7.472, 16.403], [3.122, 5.603, 15.53], [9.002, 6.439, 21.758], [5.503, 5.819, 16.408], [5.977, 4.201, 17.455], [5.548, 5.334, 13.367], [1.949, 8.286, 19.346], [3.306, 6.372, 21.818], [0.794, 4.584, 23.198], [3.58, 10.865, 16.449], [8.665, 9.739, 22.163], [10.178, 2.619, 23.485], [1.453, 11.151, 16.695], [9.918, 6.079, 19.954], [9.724, 3.74, 15.609], [7.662, 1.032, 22.161], [0.859, 4.788, 19.619], [10.199, 6.41, 23.538], [5.44, 9.016, 15.879], [5.679, 9.587, 21.38], [7.617, 7.977, 21.068], [2.098, 7.762, 17.419], [4.224, 7.962, 22.878], [4.59, 1.22, 22.065], [6.133, 1.244, 14.985], [5.634, 10.505, 18.868], [8.879, 9.975, 18.204], [4.776, 2.486, 19.979], [4.911, 7.508, 18.09], [0.97, 11.469, 23.091], [0.293, 6.172, 15.254], [7.423, 8.395, 18.059], [10.354, 7.13, 17.126], [3.411, 9.217, 14.779], [10.426, 1.148, 15.408], [7.378, 2.426, 10.958], [1.301, 4.247, 15.675], [6.257, 10.037, 12.939], [4.689, 7.807, 13.274], [8.03, 10.415, 20.021], [0.62, 7.045, 13.772], [3.716, 10.129, 12.891], [8.131, 5.083, 14.005], [8.194, 8.885, 12.84], [10.147, 9.916, 14.758], [1.738, 4.461, 13.584], [7.349, 3.708, 16.094], [9.895, 8.234, 14.014], [3.649, 9.148, 19.957], [8.394, 1.804, 15.315], [5.235, 2.132, 12.672]]}, "run_times": ["melt and quench of 2 cells with the learned potential PET-MAD, 64 runs (165 atoms): 2,014 to 6,081 s each on 4 vCPUs (AMD EPYC, Intel Xeon).", "r²SCAN relaxation, 128 runs (165 atoms): 111 to 1,196 s each on 16 vCPUs (AMD EPYC, Intel Xeon).", "HSE06 single point, 4 runs (165 atoms): 721 to 975 s each on 16 vCPUs (AMD EPYC, Intel Xeon)."]}